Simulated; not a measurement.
{"formula": "CdScPuO6", "space_group": "P-31c", "property": "effective masses", "method": {"name": "r²SCAN without spin–orbit coupling or phonons, as the bare bands' conductivity masses, averaged over each edge's carriers at 300 K", "program": "The DFT code and BoltzTraP2 26.3.1", "known_error": "We have no test on magnets or on f bands, whose masses depend strongly on the functional."}, "notes": ["A carrier's mass is the harmonic mean over directions.", "The distance to the next band is the least at one k-point, among the states within 0.1 eV of the edge.", "A density-of-states mass is that of one band with both spins which would hold as many carriers.", "The moments are held in their order, which a real crystal may have lost at 300 K. Another order, even of nearly the same energy, can halve or double a heavy mass.", "In reality an actinide's 5f bands are much changed by spin–orbit coupling and by correlation, which are left out, so the figures for any edge that is made of them are only a rough guide.", "The remaining notes are on the crystal's structure and ground state.", "A partly filled 5f shell has several states in r²SCAN, and a calculation can end in one that is up to 0.1 eV per atom above the lowest, with another gap and another ranking of the magnetic orders.", "r²SCAN puts the filled 5f levels of plutonium too high and the empty ones too low, so the real gap may be much wider than r²SCAN's, as it was by 1.5 to 2 eV in our tests of three dioxides.", "With spin–orbit coupling a gap in r²SCAN is usually too narrow, so it needn't be nearer the real one than the gap without.", "r²SCAN can choose the wrong magnetic order, or give one to a crystal that really has none."], "caution": "Some of these results are doubtful; see the notes after them.", "values": {"electron_mass_mₑ": 2.7, "electron_masses_by_direction_mₑ": {"in the ab plane": 2.3, "along c": 4.1}, "electron_density_of_states_mass_mₑ": 1.7, "effective_density_of_conduction_states_at_300_K_per_cm3": 5.7e+19, "conduction_bottom_at": "Γ", "distance_to_the_next_conduction_band_of_its_spin_eV": 0.04, "distance_to_the_conduction_bottom_of_the_other_spin_eV": 0.21, "hole_mass_mₑ": 2.6, "hole_masses_by_direction_mₑ": {"in the ab plane": 2.5, "along c": 3.1}, "hole_density_of_states_mass_mₑ": 4.9, "effective_density_of_valence_states_at_300_K_per_cm3": 2.7e+20, "valence_top_at": "M", "distance_to_the_next_valence_band_of_its_spin_eV": 0.0, "distance_to_the_valence_top_of_the_other_spin_eV": 0.06}, "structure": {"cell": {"a": 5.469, "c": 9.318}, "sites": [["Cd", "2b", 0, 0, 0], ["Sc", "2c", "1/3", "2/3", 0.25], ["Pu", "2d", "2/3", "1/3", 0.25], ["O", "12i", 0.0149, 0.365, 0.6369]], "relaxed_in": "r²SCAN", "starting_structure": "a calculated one from the Alexandria database"}, "ground_state": {"method": "r²SCAN", "program": "dft", "energy_above_hull_meV_per_atom": 53, "magnetic_order": "ferromagnetic", "kind_of_order_is_decided_in_this_method": false}, "notes_on_the_results": {"notes": ["The gap of these bands, 1.60 eV, is well under HSE06's, 2.76, so their edges may be other states than the real ones, or have other shapes.", "The remaining notes are on the crystal's structure and ground state.", "The ground state's moments on plutonium are the spins alone, without the orbital moments that spin–orbit coupling brings. The real moments on plutonium, and their order, may be quite different, or they may vanish.", "The magnetic order is undecided, since the lowest states are too close to rank with confidence.", "The gap depends on the order: in r²SCAN and on the same k-points, another state, with opposed spins and no net moment, has a gap that is 0.09 eV wider."]}, "run_times": {"this_property": ["r²SCAN single point with band energies, 5 runs (18 atoms, 196 k-points, spin-polarised): from 20 s (bands at 40 k-points) to 81 s (bands at 247 k-points) on 16 vCPUs, summing to 4.2 min.", "BoltzTraP2, band interpolation and Boltzmann transport (18 atoms, 17 bands, 327 irreducible k-points): 8 s on 4 vCPUs (AMD EPYC).", "Together these used 69 vCPU-minutes."]}}